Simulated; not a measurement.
{"formula": "ScFe2NiC", "space_group": "P4/mmm", "property": "magnetic moments under pressure", "method": {"name": "r²SCAN, from cells of slightly less and more volume with the shape and atoms relaxed, at 0 K", "program": "dft", "known_error": "In our tests of r²SCAN on three strongly magnetic metals, the net moment's fall with pressure was within 12% of the measured one in two of them, but three times too small in YFe₂, and in 29 crystals whose d ln m/d ln V was 1 or more, another meta-GGA found no magnetic order in half, and typically differed by a factor of two in the rest."}, "notes": ["The remaining notes are on the crystal's structure and ground state.", "r²SCAN puts the magnetic metals Cr, Fe and Co too low in energy beside many of their compounds, so one that has been made can seem unstable, most of all where that element is among its competing phases.", "r²SCAN can give a metal moments that are too large, or that the real one lacks, and can choose the wrong order."], "caution": "The crystal's structure or ground state is in some doubt; see the notes after the results.", "structure": {"cell": {"a": 3.899, "c": 3.877}, "sites": [["Sc", "1a", 0, 0, 0], ["Fe", "2e", 0, 0.5, 0.5], ["Ni", "1c", 0.5, 0.5, 0], ["C", "1d", 0.5, 0.5, 0.5]], "relaxed_in": "r²SCAN", "starting_structure": "a calculated one from the Alexandria database"}, "values": {"log_moment_slope_with_log_volume": 1.35, "hydrostatic_bulk_modulus_GPa": 155}, "ground_state": {"method": "r²SCAN", "program": "dft", "energy_above_hull_meV_per_atom": 190, "magnetic_order": "antiferromagnetic"}, "notes_on_the_results": {"notes": ["With 2% less and more volume (steps of 0.02 in ln V), and the shape and atoms relaxed, in the same magnetic order, the pressure changes by +3.22 and −2.99 GPa, which is a bulk modulus of 155 GPa. Each 1% of volume changes a by 0.33% and c by 0.35%.", "The integral of the spin density's size, which is 1.00 μB per atom, changes by −2.80% when squeezed and by +2.62% when stretched, so d ln m/d ln V is 1.35.", "The remaining notes are on the crystal's structure and ground state.", "In its magnetic order, a distortion shifts atoms by up to 0.02 Å, which is averaged out in the structure that is given."]}, "run_times": {"this_property": ["r²SCAN relaxation in a fixed cell, 5 runs (20 atoms, 400 k-points, spin-polarised): from 40 s (1 step) to 51 s (2 steps) on 16 vCPUs (Intel Xeon), summing to 3.6 min."]}}